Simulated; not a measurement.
{"formula": "Mn3CoAl4", "space_group": "P4/mmm", "property": "surface energy and work function", "of": {"face": "(1 0 0)", "termination": "half a plane of Al, with Mn3Co at 1.41 Å beneath it as cut"}, "method": {"name": "r²SCAN on a slab", "program": "dft", "known_error": "In our r²SCAN tests on four faces of Fe and Ni, work functions were 0.25 to 1.0 eV too low, and Fe's mean surface energy matched measurement; other magnets' are untested."}, "notes": ["The slab was started in the crystal's magnetic order, and no other was tried at the face.", "The surface stress is rough: in our test on one face of a metal, it went from 0.8 to 1.9 N/m with the mesh and the thickness.", "The moments are sizes, for each element's outermost atoms, however deep those lie. Each is within a sphere whose radius is about 0.4 of its atom's shortest bond, so a change in that bond at the face changes the value by that alone.", "The cut leaves half of one plane on each side, and a face that ends in a whole plane can have very different values.", "The slab is bare and stoichiometric. A learned potential (PET-OMat) chose its cut and starting positions, from which r²SCAN relaxed it. A reconstruction may have been missed, and no other thickness was tried.", "The remaining notes are on the crystal's structure and ground state.", "r²SCAN puts the magnetic metals Cr, Fe and Co too low in energy beside many of their compounds, so one that has been made can seem unstable, most of all where that element is among its competing phases.", "r²SCAN can give a metal moments that are too large, or that the real one lacks, and can choose the wrong order.", "r²SCAN's large moments on Mn made several metals' volumes over 5% too large in our tests."], "values": {"surface_energy_J_per_m2": 2.09, "work_function_eV": 4.12, "tensile_surface_stress_averaged_over_directions_N_per_m": 1.7, "outer_atoms_move_out_from_slab_middle_A": {"Al": -0.04}, "moment_within_spheres_of_topmost_atoms_μB": {"Mn": {"least": 3.24, "greatest": 3.98}, "Co": 0.97}, "their_moment_within_spheres_in_the_crystal_μB": {"Mn": 3.12, "Co": 0.6}}, "structure": {"cell": {"a": 2.814, "c": 13.357}, "sites": [["Mn", "1a", 0, 0, 0], ["Mn", "2g", 0, 0, 0.2646], ["Co", "1b", 0, 0, 0.5], ["Al", "2h", 0.5, 0.5, 0.1334], ["Al", "2h", 0.5, 0.5, 0.3947]], "relaxed_in": "r²SCAN", "starting_structure": "a calculated one from the Alexandria database", "slab": {"atoms": 32, "thickness_A": 11.3, "surface_cell": {"a": 2.81, "b": 13.36, "gamma": 90.0}}}, "ground_state": {"method": "r²SCAN", "program": "dft", "energy_above_hull_meV_per_atom": 10, "magnetic_order": "ferrimagnetic"}, "notes_on_the_results": {"notes": ["The cut breaks 31.9 Mn–Al (2.64 to 2.67 Å), 13.3 Al–Al (2.81 Å), 10.6 Co–Al (2.44 Å), 8.0 Mn–Mn (2.81 Å) and 2.7 Co–Co (2.81 Å) bonds per nm², for the two new faces together.", "Another cut of this face gives 2.06 J/m², as the mean of its two sides."]}, "run_times": {"this_property": ["The learned potential PET-OMat, first guess at the structure, which DFT may not use (8 atoms): 14 s on 4 vCPUs (AMD EPYC).", "The learned potential PET-OMat, screening and relaxations of candidate slabs, 3 runs (at most 96 atoms): from 26 s (1 face) to 2.5 min (15 faces) on 16 vCPUs (AMD EPYC), summing to 3.5 min.", "r²SCAN relaxation in a fixed cell, 5 runs (spin-polarised, cell with vacuum): from 12 s (8 atoms, 169 k-points, 4 steps) to 78 s (40 atoms, 39 k-points, 4 steps) on 16 vCPUs, summing to 4.2 min.", "r²SCAN single point, 6 runs (spin-polarised): from 13 s (8 atoms, 2,000 k-points) to 96 s (32 atoms, 100 k-points, cell with vacuum) on 16 vCPUs, summing to 6.2 min.", "r²SCAN single point, 2 runs (8 atoms, 400 k-points, spin-polarised, cell with vacuum): 36 to 49 s each on 4 vCPUs (AMD EPYC).", "Together these used 3.8 vCPU-hours.", "These runs were for 5 cuts of its faces together."]}}